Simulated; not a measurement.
{"formula": "CdS", "space_group": "P6_3mc", "property": "a dopant's or impurity's charge states, levels and formation energy", "of": {"defect": "Hf on Cd's site"}, "series": ["Guests on Cd's site in CdS (P6_3mc)", "Hf on Cd's site in different crystals"], "results": {"r²SCAN+rVV10": {"method": {"name": "r²SCAN+rVV10 supercell at one k-point, searched from several starting structures in PBEsol, corrected for its size, and set against HSE06's band edges, with the energies of the states that are stable or nearly so from a larger supercell of 96 atoms", "program": "VASP 6.6.1 for the supercells and the alignment of the band edges, and our DFT code for the host's permittivities, gap in HSE06 and competing phases, with our own scripts for the search, the relaxations and the size correction", "known_error": "As it's run here, against 33 measured levels of 4d and 5d metals on a site (21 in Si or Ge), this method was 0.18 eV off on average, or 14% of the gap (35% at worst), and mostly too high, where guessing mid-gap is 26% off. Any that it didn't find in the gap (5) count as at its edge. That passed our mark. The tests of the method as it's run here weren't blind: the calculation, and our rules for which values count, were refined after results on those cases had been seen, though nothing was fitted to them. Formation energies were checked only for 8 interstitial 3d metals in Si, and were 0.43 eV (16%) from measured ones on average, and mostly too low.", "formation_energies": "They are VASP's, all raised by 0.05 eV, which is our DFT code's difference from it on single points at a charge of +2, each with its own elements. That is because VASP's PAW files here are lighter."}, "values": {"host_band_gap_in_HSE06_eV": 2.23, "stable_charges": [2, 1, 0], "further_charges_may_be_stable": true, "transition_levels": [{"charges": "+2/+1", "rests_on": "a hydrogen-like model with r²SCAN's band mass", "above_valence_band_eV": 2.11, "below_conduction_band_eV": 0.12, "kind": "shallow donor"}, {"charges": "+1/0", "rests_on": "a hydrogen-like model with r²SCAN's band mass", "above_valence_band_eV": 2.2, "below_conduction_band_eV": 0.03, "kind": "shallow donor"}], "formation_energy_with_fermi_level_at_valence_band_top_eV": {"+2": -1.97, "+1": 0.14, "0": 2.33}, "formation_energy_with_fermi_level_in_mid_gap_eV": 0.26, "growth_for_these_energies": {"favours_the_defect": "most", "chemical_potentials_from_elements_at_0_K_eV": {"Hf": -2.27, "Cd": 0.0}, "in_equilibrium_with": ["elemental Cd", "solid HfS₂ from the Materials Project"]}}, "bader_charges": {"method": "Bader's partition of r²SCAN+rVV10's density in our DFT code, on VASP's structures and spins, in units of e. They are usually much smaller than formal charges.", "by_the_cell's_charge": {"+2": {"guest": 2.2, "atom_that_it_replaces": 0.94, "nearest_neighbours": [{"element": "S", "count": 4, "mean_charge": -1.04, "in_the_perfect_crystal": -0.94}]}}}, "second_code": {"method": "Our DFT code repeated the stable states in r²SCAN+rVV10 as single points on VASP's structures and spins, with its own PAW files and its own energies of the elements. It then searched each for a lower electronic state, with the spin free and the atoms held. The structures, the band edges, any change in a larger supercell and any hydrogen-like estimate are taken from the first calculation, so those aren't checked.", "formation_energy_from_the_elements_in_mid_gap": {"VASP_eV": -2.07, "dft_eV": -2.02, "difference_as_percent": 2.6}, "search_by_charge": {"+2": "It found no state more than 0.05 eV lower."}}}, "HSE06": {"method": {"name": "HSE06 supercell at one k-point, with the atoms relaxed from where r²SCAN+rVV10 left them after a search in PBEsol, and corrected for its size, with r²SCAN+rVV10's changes of energy in a larger supercell of 96 atoms", "program": "Our DFT code, after the semilocal runs in VASP 6.6.1, with our own scripts for the search, the relaxations and the size correction", "known_error": "As it's run here, against 33 measured levels of 4d and 5d metals on a site (21 in Si or Ge), this method was 0.12 eV off on average, or 10% of the gap (32% at worst), and mostly too high, where guessing mid-gap is 26% off. Any that it didn't find in the gap (6) count as at its edge. That passed our mark. The tests of the method as it's run here weren't blind: the calculation, and our rules for which values count, were refined after results on those cases had been seen, though nothing was fitted to them."}, "values": {"host_band_gap_eV": 2.23, "stable_charges": [2, 1, 0], "further_charges_may_be_stable": true, "transition_levels": [{"charges": "+2/+1", "rests_on": "a hydrogen-like model with r²SCAN's band mass", "above_valence_band_eV": 2.11, "below_conduction_band_eV": 0.12, "kind": "shallow donor"}, {"charges": "+1/0", "rests_on": "a hydrogen-like model with r²SCAN's band mass", "above_valence_band_eV": 2.2, "below_conduction_band_eV": 0.03, "kind": "shallow donor"}]}}, "DD-RSH-CAM": {"method": {"name": "DD-RSH-CAM supercell at one k-point, with the atoms relaxed from where r²SCAN+rVV10 left them after a search in PBEsol, and corrected for its size, with r²SCAN+rVV10's changes of energy in a larger supercell of 96 atoms", "program": "Our DFT code, after the semilocal runs in VASP 6.6.1, with our own scripts for the search, the relaxations and the size correction", "known_error": "As it's run here, against 31 measured levels of 4d and 5d metals on a site (21 in Si or Ge), this method was 0.17 eV off on average, or 13% of the gap (32% at worst), and mostly too high, where guessing mid-gap is 25% off. Any that it didn't find in the gap (6) count as at its edge. That passed our mark. It gave no value for 2 more. The tests of the method as it's run here weren't blind: the calculation, and our rules for which values count, were refined after results on those cases had been seen, though nothing was fitted to them."}, "values": {"host_band_gap_eV": 2.81, "stable_charges": [2, 1, 0], "further_charges_may_be_stable": true, "transition_levels": [{"charges": "+2/+1", "rests_on": "a hydrogen-like model with r²SCAN's band mass", "above_valence_band_eV": 2.69, "below_conduction_band_eV": 0.12, "kind": "shallow donor"}, {"charges": "+1/0", "rests_on": "a hydrogen-like model with r²SCAN's band mass", "above_valence_band_eV": 2.78, "below_conduction_band_eV": 0.03, "kind": "shallow donor"}]}}}, "agreement": "The functionals r²SCAN+rVV10, HSE06 and DD-RSH-CAM agree that this defect can turn positive (a donor level), and that it is stable at a charge of +2, +1 and 0. A level counts here however deep it is, and needn't dope the crystal. Further charges may be stable in each. Of the levels that can be compared, (+2/+1) differs most: r²SCAN+rVV10, HSE06 and DD-RSH-CAM make it shallow by the same hydrogen-like model, and differ by 1% of the gap. These results aren't independent: the hybrids start from r²SCAN+rVV10's structures and spins, or from each other's, and try no other charge, and r²SCAN+rVV10 takes HSE06's band edges.", "formation_energy_from_the_elements_in_mid_gap": {"about": "The guest comes from its element at 0 K, and any atom that it replaces returns to its own, so no compound limits their chemical potentials. The Fermi level is in the middle of HSE06's gap, and each method has its own lowest charge there. The elements have r²SCAN's structures and magnetic orders in each method, but for weak moments and moves worth under 0.05 eV, and any change that r²SCAN found in a larger supercell is added in each. Unless it's noted otherwise, the r²SCAN and rev-vdW-DF2 values are VASP's, shifted by our DFT code's difference from it on single points in r²SCAN. The HSE06 value comes from the same code and supercells as its levels, with no dispersion forces. The rev-vdW-DF2 value comes from single points in VASP on r²SCAN's structures and spins, at each charge within 0.5 eV of the lowest in r²SCAN. HSE06's and rev-vdW-DF2's formation energies haven't been checked against measurements. HSE06's value rests on elemental Hf, and a hybrid is poorly suited to a metal with partly filled d bands.", "r²SCAN+rVV10": {"program": "VASP, shifted towards our DFT code", "charge": 2, "energy_eV": -2.02}, "HSE06": {"program": "our DFT code", "charge": 2, "energy_eV": -2.04, "by_charge_with_fermi_level_at_valence_band_top_eV": {"+2": -4.26}}, "rev-vdW-DF2": {"program": "VASP, shifted towards our DFT code", "charge": 2, "energy_eV": -1.84}, "agreement": {"on_the_sign": "they agree", "spread_eV": 0.2, "spread_as_percent_of_the_mean_size": 10}}, "explaining_quantities": {"about": "These are for the first supercell, and the charges that came out stable, except those whose energy is only an estimate. Each functional relaxes from the last one's structure, and stops once it's predicted to gain under 8 meV more (16 in r²SCAN, after its first step), so distances may be a few hundredths of an Å off its own minimum, or still the last one's. One k-point can split bonds that should be equal, by as much as 6% for a soft centre in a narrow gap, and so a splitting of that size doesn't show a real distortion. A guest's move off its site may be false too. Orbitals are Kohn–Sham ones at the supercell's one k-point, which misses the band edges, and count from that functional's own valence-band top with no correction for the cell's charge, so they aren't transition levels. The nearest atoms needn't all be bonded.", "host_band_edges_on_r²SCAN+rVV10's_structure_with_the_mean_potentials_aligned": {"r²SCAN+rVV10": {"valence_band_top_eV": 0.0, "conduction_band_bottom_eV": 1.6}, "HSE06": {"valence_band_top_eV": -0.38, "conduction_band_bottom_eV": 1.85}}, "host_static_permittivity_in_r²SCAN_principal_values": [8.5, 8.5, 9.1], "r²SCAN+rVV10": {"moments_and_shares": "within VASP's atomic spheres", "nearest_atoms_of_the_replaced_atom_Å": {"S": [2.53, 2.53, 2.53, 2.54]}, "by_charge": {"+2": {"no_atom_moved_in_this_functional": true, "nearest_atoms_Å": {"S": [2.41, 2.41, 2.41, 2.42]}, "guest_off_its_site_Å": 0.02, "largest_move_of_a_host_atom_Å": 0.15, "the_cell's_moment_μB": 0, "highest_filled_orbital": {"eV": -0.32, "percent_on_the_guest": 1}, "lowest_empty_orbital": {"eV": 2.34, "percent_on_the_guest": 18}}}}, "HSE06": {"moments_and_shares": "Hirshfeld's and Voronoi's, in our DFT code", "nearest_atoms_of_the_replaced_atom_Å": {"S": [2.53, 2.53, 2.53, 2.54]}, "by_charge": {"+2": {"no_atom_moved_in_this_functional": true, "nearest_atoms_Å": {"S": [2.41, 2.41, 2.41, 2.42]}, "guest_off_its_site_Å": 0.02, "largest_move_of_a_host_atom_Å": 0.15, "the_cell's_moment_μB": 0, "highest_filled_orbital": {"eV": -0.34, "percent_on_the_guest": 0}, "lowest_empty_orbital": {"eV": 2.99, "percent_on_the_guest": 10}}}}, "DD-RSH-CAM": {"moments_and_shares": "Hirshfeld's and Voronoi's, in our DFT code", "nearest_atoms_of_the_replaced_atom_Å": {"S": [2.53, 2.53, 2.53, 2.54]}, "by_charge": {"+2": {"no_atom_moved_in_this_functional": true, "nearest_atoms_Å": {"S": [2.41, 2.41, 2.41, 2.42]}, "guest_off_its_site_Å": 0.02, "largest_move_of_a_host_atom_Å": 0.15, "the_cell's_moment_μB": 0, "highest_filled_orbital": {"eV": -0.35, "percent_on_the_guest": 0}, "lowest_empty_orbital": {"eV": 3.61, "percent_on_the_guest": 8}}}}}, "structure": {"host": {"relaxed_in": "r²SCAN+rVV10", "relaxed_by": "our DFT code", "cell": {"a": 4.144, "c": 6.736}, "sites": [["Cd", "2b", "1/3", "2/3", 0], ["S", "2b", "1/3", "2/3", 0.3768]], "starting_structure": "a measured one from the Crystallography Open Database"}, "defect_in_r²SCAN+rVV10": {"supercell_vectors_Å": [[8.287, 0.0, -6.736], [-4.144, 7.177, -6.736], [4.144, 7.177, 6.736]], "the_16_nearest_atoms_from_the_guest_by_charge_Å": {"+2": [["S", 0.01, 0.0, 2.41], ["S", 0.0, 2.28, -0.77], ["S", 1.97, -1.15, -0.77], ["S", -1.98, -1.14, -0.77], ["Cd", -2.07, -1.19, -3.43], ["S", 0.01, 0.0, -4.18], ["Cd", 0.02, 2.4, -3.43], ["Cd", -2.12, -1.23, 3.39], ["Cd", 2.08, -1.2, -3.43], ["Cd", 0.0, 2.46, 3.39], ["Cd", 2.16, -1.22, 3.39], ["Cd", 2.14, 3.62, 0.05], ["Cd", -4.21, 0.04, 0.05], ["Cd", 4.21, 0.04, 0.03], ["Cd", -2.14, 3.62, 0.03], ["Cd", 2.07, -3.67, 0.05]]}}}, "notes": {"on all the methods": ["Charges from +2 to 0 were calculated, in a supercell of 48 atoms whose images lie 10.7 Å apart. There, at one mean-value k-point, away from Γ, VASP relaxed 14 defect structures with PBEsol, and then, with r²SCAN+rVV10, the best at each charge that the defect held. A relaxation stops, often at its first step in the second functional, once it is predicted to gain under 4 meV more in the first or 8 meV in the second (16 after its first step), and that gain is counted. One that runs out of steps may have up to 50 meV left. The size correction (after Kumagai and Oba) uses a static permittivity of 8.5 to 9.1 by axis. Of the structures in PBEsol, 4 began from random distortions, at a charge of +2. Where PBEsol left other forms near the best there, the lowest few were relaxed in r²SCAN+rVV10 too. That stage found no clearly lower state that is counted.", "At a charge of +2, it has 4 S at 2.41 Å, where Cd had 4 S at 2.53 Å.", "Only the nearest neighbours are listed, so longer bonds may be left out.", "Every value leaves out spin–orbit coupling, which in r²SCAN+rVV10 hardly changes the host's gap. It is strong in the 5d shell of Hf, so any level or spin that involves that shell is less sure.", "The host was relaxed with its symmetry kept. On a coarser k-mesh that both codes took, VASP's gap with the supercell's PAW files differs from our DFT code's in HSE06 by −0.007 eV (−0.3%), and in DD-RSH-CAM by +0.011 eV (+0.4%).", "DD-RSH-CAM's share of exact exchange comes from the electronic permittivity in r²SCAN, and wasn't made self-consistent. Fitted to the screening in the random-phase approximation on r²SCAN's bands, its inverse range is 1.25 Å⁻¹.", "The search can still miss a lower structure. In 91 settled defects of a random sample, twelve further random starting structures at each charge that they held lowered the least energy at some Fermi level by over 0.1 eV in 11, in r²SCAN's first supercell. The median of those falls was 0.4 eV (17% of the gap), and the largest 1.9 eV. Counting unstable charges too, 27 of 424 states fell by over 0.1 eV. This record's values include no such further random structures.", "To scale any error here, 0.1 eV is 4.5% of this crystal's gap in HSE06. The tests and other runs of ours that the methods' notes cite mostly used earlier builds of the programs."], "on r²SCAN+rVV10": ["Aligned by the mean electrostatic potential, HSE06's valence-band top lies 0.38 eV below r²SCAN+rVV10's, and its conduction-band bottom 0.26 eV above r²SCAN+rVV10's, whose gap is 1.60 eV with the supercell's settings. Unless it is said below, a deep level stays put while those edges move, so its depth changes by that edge's shift.", "With r²SCAN+rVV10, VASP also relaxed the states that are stable or nearly so in a larger supercell, of 96 atoms whose images lie 13.5 Å apart, and corrected them likewise. That changed their energies by +0.01 eV at +2. One more state was run in that cell, but at a charge of +1 in a form that isn't r²SCAN+rVV10's stable one, a carrier that was held in the first cell didn't stay localised there by our test, which can be too strict, so its energy is less sure. The results include those changes, while the structures are the first cell's. Any other charge takes the change of the nearest one that was repeated. Counting from the valence-band top, the first cell alone gave (+2/+1) shallow, about 0.12 eV from the conduction-band bottom by a hydrogen-like model; (+1/0) shallow, about 0.03 eV from the conduction-band bottom by a hydrogen-like model.", "The level (+2/+1) is shallow: no deeper state of its electron was found by a search that began in PBEsol, and a hydrogen-like model with a calculated band mass of 0.17 free-electron masses binds it by roughly 0.12 eV. The level (+1/0) is shallow: no deeper state of its electron was found by a search that began in PBEsol, and a hydrogen-like model with a calculated band mass of 0.17 free-electron masses binds it by roughly 0.03 eV.", "Where Hf has a partly filled d or f shell, its levels are less sure, since r²SCAN misplaces such a shell. No run was made at a negative charge, since the search stops where PBEsol shows no level of the defect's own for more electrons, so such a state isn't ruled out.", "With the Fermi level less than 0.99 eV above the valence-band top its energy is below zero, so it would form until it had pushed the Fermi level back.", "The chemical potentials rest on energies at 0 K in r²SCAN+rVV10, by our DFT code, of the elements, the host and any competing phases, each relaxed within its symmetry and searched for lower magnetic states in small cells. Those phases were picked from lists of known and predicted crystals by earlier calculations and learned potentials' estimates, so one may have been missed. Unmeasured cells that seem to be only the host with a little of the guest weren't counted."], "on HSE06": ["Our DFT code then relaxed the perfect cell and three of the defect's structures in HSE06, on the same lattice but without dispersion forces. The perfect cell's atoms hardly moved. The valence-band top and the gap of 2.23 eV are HSE06's by our DFT code for the crystal's own cell, whose atoms were relaxed likewise, but on a k-mesh and with its symmetry kept. That hardly changed the gap.", "At each structure's end our DFT code searched for a lower electronic state, with the net spin free. The atoms were held in that search, so it can miss a state that is lower only once they have moved. For the states that count it found none more than 0.03 eV lower.", "With r²SCAN+rVV10, VASP also relaxed the states that are stable or nearly so in a larger supercell, of 96 atoms whose images lie 13.5 Å apart, and corrected them likewise. That changed their energies by +0.01 eV at +2. One more state was run in that cell, but at a charge of +1 in a form that isn't r²SCAN+rVV10's stable one, a carrier that was held in the first cell didn't stay localised there by our test, which can be too strict, so its energy is less sure. HSE06 wasn't run in that cell, and its energies at those charges are given the same changes. Any other charge takes the change of the nearest one that was repeated.", "As the Fermi level rises through the gap, the defect's charge goes from +2 to +1, then 0. (+2/+1) is shallow: no deeper state of its electron was found, and a hydrogen-like model with a calculated band mass of 0.17 free-electron masses binds it by roughly 0.12 eV. (+1/0) is shallow: no deeper state of its electron was found, and a hydrogen-like model with a calculated band mass of 0.17 free-electron masses binds it by roughly 0.03 eV. No negative state was found to be stable in the gap.", "Counting from the valence-band top, the study from r²SCAN+rVV10's energies, in the same gap, has (+2/+1) shallow, about 0.12 eV from the conduction-band bottom by a hydrogen-like model; (+1/0) shallow, about 0.03 eV from the conduction-band bottom by a hydrogen-like model.", "The defect's own relaxation in HSE06 gained 0.00 eV at +2 and 0.01 eV at +1.", "Where Hf has a partly filled d or f shell, its levels are less sure, since its starting structures and spins come from semilocal functionals, and a hybrid too can misplace such a shell. No run was made at a negative charge, since the search stops where PBEsol shows no level of the defect's own for more electrons, so such a state isn't ruled out.", "A shallow level's depth isn't the hybrid's own, since the model takes the mass and permittivity that the study in r²SCAN used."], "on DD-RSH-CAM": ["Our DFT code then relaxed the perfect cell and three of the defect's structures in DD-RSH-CAM, on the same lattice but without dispersion forces. The perfect cell's atoms hardly moved. The valence-band top and the gap of 2.81 eV are DD-RSH-CAM's by our DFT code for the crystal's own cell, whose atoms were relaxed likewise, but on a k-mesh and with its symmetry kept. That hardly changed the gap. DD-RSH-CAM's share of exact exchange falls from 100% at short range to 18% at long range, which is the inverse of the crystal's electronic permittivity, and is half way between at 0.4 Å.", "At each structure's end our DFT code searched for a lower electronic state, with the net spin free. The atoms were held in that search, so it can miss a state that is lower only once they have moved. For the states that count it found none more than 0.03 eV lower.", "With r²SCAN+rVV10, VASP also relaxed the states that are stable or nearly so in a larger supercell, of 96 atoms whose images lie 13.5 Å apart, and corrected them likewise. That changed their energies by +0.01 eV at +2. One more state was run in that cell, but at a charge of +1 in a form that isn't r²SCAN+rVV10's stable one, a carrier that was held in the first cell didn't stay localised there by our test, which can be too strict, so its energy is less sure. DD-RSH-CAM wasn't run in that cell, and its energies at those charges are given the same changes. Any other charge takes the change of the nearest one that was repeated.", "As the Fermi level rises through the gap, the defect's charge goes from +2 to +1, then 0. (+2/+1) is shallow: no deeper state of its electron was found, and a hydrogen-like model with a calculated band mass of 0.17 free-electron masses binds it by roughly 0.12 eV. (+1/0) is shallow: no deeper state of its electron was found, and a hydrogen-like model with a calculated band mass of 0.17 free-electron masses binds it by roughly 0.03 eV. No negative state was found to be stable in the gap.", "Counting from the valence-band top, the study from r²SCAN+rVV10's energies, in HSE06's gap of 2.2 eV, has (+2/+1) shallow, about 0.12 eV from the conduction-band bottom by a hydrogen-like model; (+1/0) shallow, about 0.03 eV from the conduction-band bottom by a hydrogen-like model.", "The defect's own relaxation in DD-RSH-CAM gained 0.00 eV at +2 and 0.02 eV at +1.", "Where Hf has a partly filled d or f shell, its levels are less sure, since its starting structures and spins come from semilocal functionals, and a hybrid too can misplace such a shell. No run was made at a negative charge, since the search stops where PBEsol shows no level of the defect's own for more electrons, so such a state isn't ruled out.", "A shallow level's depth isn't the hybrid's own, since the model takes the mass and permittivity that the study in r²SCAN used."]}, "run_times": ["HSE06 single point, with a search for lower states, in our DFT code (48 atoms): 164 s on 8 vCPUs (AMD EPYC).", "HSE06 relaxation, with a search for lower states, in our DFT code, 4 runs (48 atoms): 53 to 1,568 s each on 8 vCPUs (AMD EPYC, Intel Xeon).", "HSE06 band edges of the host in our DFT code (4 atoms): 5 s on 16 vCPUs (AMD EPYC).", "HSE06 relaxation of the host's own cell in our DFT code (4 atoms): 7 s on 8 vCPUs (AMD EPYC).", "DD-RSH-CAM single point, with a search for lower states, in our DFT code (48 atoms): 169 s on 8 vCPUs (AMD EPYC).", "DD-RSH-CAM relaxation, with a search for lower states, in our DFT code, 4 runs (48 atoms): 79 to 1,638 s each on 8 vCPUs (AMD EPYC, Intel Xeon).", "DD-RSH-CAM band edges of the host in our DFT code (4 atoms): 6 s on 16 vCPUs (AMD EPYC).", "DD-RSH-CAM relaxation of the host's own cell in our DFT code (4 atoms): 24 s on 8 vCPUs (Intel Xeon).", "HSE06 single point of a reference in our DFT code, 2 runs (2 atoms): 17 to 21 s each on 8 vCPUs (AMD EPYC).", "r²SCAN+rVV10 single point, with a search for lower states, in our DFT code, 2 runs (48 atoms): 30 to 57 s each on 8 vCPUs (AMD EPYC, Intel Xeon).", "r²SCAN+rVV10 single point of a reference in our DFT code, 2 runs (2 atoms): 4 to 6 s each on 8 vCPUs (AMD EPYC)."]}